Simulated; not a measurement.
{"formula": "Y2CoIr3Ge4", "space_group": "P-4m2", "property": "electric field gradients and quadrupole couplings", "method": {"name": "r²SCAN", "program": "dft", "known_error": "These runs use the DFT code's usual PAW data, as the ground state did."}, "notes": ["The gradients are for atoms at rest. Vzz is the tensor's principal value of largest size. A coupling is the size of eQVzz/h, for the isotope's tabulated quadrupole moment Q (Stone, IAEA, INDC(NDS)-0833, 2021). A site's number counts its element's sites in the structure's order.", "Spin–orbit coupling is left out, which can move the gradients at and beside Ir. In our tests it moved some heavy elements' by next to nothing, and Bi's in Bi₂Se₃ by over half.", "The remaining notes are on the crystal's structure and ground state.", "r²SCAN puts the magnetic metals Cr, Fe and Co too low in energy beside many of their compounds, so one that has been made can seem unstable, most of all where that element is among its competing phases."], "caution": "Some of these results are doubtful; see the notes after them.", "values": {"sites": {"Y": {"Vzz_1e21_V_per_m2": 3.62, "asymmetry": 0.23}, "Co": {"Vzz_1e21_V_per_m2": -2.81, "asymmetry": 0.11, "isotope": "59Co", "quadrupole_coupling_size_MHz": 28.5, "highest_NQR_line_MHz": 6.1}, "Ir1": {"Vzz_1e21_V_per_m2": 5.77, "asymmetry": 0.1, "Vzz_axis": "along c", "isotope": "191Ir", "quadrupole_coupling_size_MHz": 114, "highest_NQR_line_MHz": 57.0}, "Ir2": {"Vzz_1e21_V_per_m2": -4.27, "asymmetry": 0.29, "Vzz_axis": "along c (towards a neighbouring Ge)", "isotope": "191Ir", "quadrupole_coupling_size_MHz": 84.3, "highest_NQR_line_MHz": 42.7}, "Ge1": {"Vzz_1e21_V_per_m2": -4.2, "asymmetry": 0.05, "isotope": "73Ge", "quadrupole_coupling_size_MHz": 19.9, "highest_NQR_line_MHz": 3.32}, "Ge2": {"Vzz_1e21_V_per_m2": -4.46, "asymmetry": 0.03, "isotope": "73Ge", "quadrupole_coupling_size_MHz": 21.1, "highest_NQR_line_MHz": 3.52}, "Ge3": {"Vzz_1e21_V_per_m2": 4.32, "asymmetry": 0.81, "isotope": "73Ge", "quadrupole_coupling_size_MHz": 20.5, "highest_NQR_line_MHz": 3.23}}}, "structure": {"cell": {"a": 4.15, "c": 10.102}, "sites": [["Y", "2g", 0, 0.5, 0.2483], ["Co", "1a", 0, 0, 0], ["Ir", "1b", 0.5, 0.5, 0], ["Ir", "2g", 0, 0.5, 0.6323], ["Ge", "1c", 0.5, 0.5, 0.5], ["Ge", "1d", 0, 0, 0.5], ["Ge", "2g", 0, 0.5, 0.8723]], "relaxed_in": "r²SCAN", "starting_structure": "a calculated one from the Alexandria database"}, "ground_state": {"method": "r²SCAN", "program": "dft", "energy_above_hull_meV_per_atom": 53, "magnetic_order": "antiferromagnetic"}, "notes_on_the_results": {"notes": ["At Ir2, a coarser mesh of k-points changes the gradient by 17%.", "By Löwdin's projections in the DFT code, Ir1's d orbitals hold 8.13 electrons, and dxy + dx²−y² − (dxz + dyz)/2 − dz² is −0.14, with z along the axis of Vzz; Ir2's d orbitals hold 8.16 electrons, and dxy + dx²−y² − (dxz + dyz)/2 − dz² is −0.03, with z along the axis of Vzz. These counts move charge from anions to cations, so they compare only between sites with like neighbours, and to about 0.03 electron. A positive imbalance makes Vzz more positive, but uneven p orbitals, which aren't counted, often outweigh it.", "The gradient at Ir1 and Ir2 is less sure than the known error says.", "At Y, Co, Ge1, Ge2 and Ge3, a coarser mesh of k-points may change the gradient by up to a quarter, or by 0.04 × 10²¹ V/m² where it is small.", "The gradients are those of the magnetic state, whose order, uneven filling of the orbitals or slight distortion can give a site a gradient or an asymmetry that the structure's symmetry forbids. Where it makes a site's atoms differ, the largest is given. Vzz runs from −4.27 to −3.90 at Ir2 and from +4.05 to +4.32 at Ge3. An NQR line leaves out the hyperfine field of that order, which would split it.", "Where the asymmetry is near 1, Vzz's sign and axis say little.", "The remaining notes are on the crystal's structure and ground state.", "Only some starts reach its moments, and DFT often gives such a metal moments that the real one lacks, so this one's may not be real."]}, "run_times": {"this_property": ["r²SCAN single point with electric field gradients (40 atoms, 160 k-points, spin-polarised): 6.3 min on 16 vCPUs (Intel Xeon).", "r²SCAN single point with electric field gradients on a coarser k-mesh as a check (40 atoms, 70 k-points, spin-polarised): 7.4 min on 16 vCPUs (Intel Xeon).", "r²SCAN single point (40 atoms, 144 k-points, spin-polarised): 6.4 min on 16 vCPUs (AMD EPYC).", "Together these used 5.4 vCPU-hours."]}}